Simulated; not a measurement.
{"formula": "V4ZnGeC2", "space_group": "P-6m2", "property": "plasma frequency and Fermi velocity", "method": {"name": "r²SCAN", "program": "The DFT code and BoltzTraP2 26.3.1", "known_error": "In our tests on 28 metals, its plasma frequencies missed the measured ones by 13% in the median and were mostly too high, most of all in the magnets Fe and FeSn, at 1.7 and 2.6 times the measured."}, "notes": ["BoltzTraP2 interpolated the bands from 480 irreducible k-points. The sums over the Fermi surface are at 300 K, without spin–orbit coupling. The plasma frequency is Drude's, unscreened. All electrons are taken to have one mean free path λ, which isn't calculated. Correlations that make electrons heavier are left out."], "structure": {"cell": {"a": 2.951, "c": 12.525}, "sites": [["V", "2g", 0, 0, 0.3422], ["V", "2h", "1/3", "2/3", 0.171], ["Zn", "1a", 0, 0, 0], ["Ge", "1d", "1/3", "2/3", 0.5], ["C", "2i", "2/3", "1/3", 0.2539]], "relaxed_in": "r²SCAN", "starting_structure": "a calculated one from the Open Quantum Materials Database"}, "values": {"plasma_frequency_eV": 2.82, "rms_fermi_velocity_1e5_m_per_s": 2.5, "resistivity_times_mean_free_path_1e-16_ohm_m2": 18.1, "lowest_plasma_frequency_eV": 1.89, "highest_plasma_frequency_eV": 3.19, "resistivity_times_mean_free_path_along_best_axis_1e-16_ohm_m2": 14.7, "resistivity_times_mean_free_path_along_worst_axis_1e-16_ohm_m2": 33.9}, "ground_state": {"method": "r²SCAN", "program": "dft", "energy_above_hull_meV_per_atom": 37, "magnetic_order": "none"}, "notes_on_the_results": {"notes": ["The plasma frequency is 3.19 eV in the ab plane and 1.89 along c, with a root mean square of 2.82. On their own k-mesh, these sums have 0.58 states per eV and atom at the Fermi level.", "The resistivity times λ is 14.7 × 10⁻¹⁶ Ω m² in the ab plane and 33.9 along c, with a harmonic mean of 18.1."]}, "run_times": {"this_property": ["r²SCAN single point with band energies, 2 runs (8 atoms, 676 k-points): 18 s (bands at 90 k-points) and 25 s (bands at 208 k-points) on 4 vCPUs (AMD EPYC).", "r²SCAN single point with band energies, 3 runs (8 atoms, 676 k-points): from 11 s (bands at 480 k-points) to 15 s (bands at 320 k-points) on 16 vCPUs (AMD EPYC), summing to 39 s.", "BoltzTraP2, band interpolation and Boltzmann transport, 3 runs (8 atoms, 10 bands): from 4 s (208 irreducible k-points) to 6 s (480 irreducible k-points) on 4 vCPUs (AMD EPYC), summing to 15 s.", "Together these used 14 vCPU-minutes."]}}